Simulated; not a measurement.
{"formula": "Sr2CuGaO3S", "space_group": "P4/nmm", "property": "point defect", "of": {"defect": "Sr vacancy", "site": ["Sr", "2c", 0.25, 0.25, 0.4133]}, "method": {"name": "r²SCAN supercell at one k-point, searched from several starting structures in PBEsol, corrected for its size, and set against HSE06's band edges", "program": "VASP 6.6.1, with our DFT code for the band edges and the permittivity, and pydefect 0.10.1 for the correction"}, "notes": ["At a charge of 0 or above, the vacancy's holes can bond the anions around it in many ways. So further starting structures brought those anions together, or moved one towards the empty site. The most promising new structures, if any, were also relaxed in r²SCAN, and count where it finds them clearly lower. A still lower one isn't ruled out.", "The remaining notes are on the crystal's structure and ground state.", "r²SCAN puts Cu's and Ag's filled d levels too high, so such a compound's gap is typically 0.8 to 1.5 eV too narrow, and can close."], "caution": "Some of these results are doubtful; see the notes after them.", "structure": {"origin_choice": 2, "cell": {"a": 3.858, "c": 15.749}, "sites": [["Sr", "2c", 0.25, 0.25, 0.1843], ["Sr", "2c", 0.25, 0.25, 0.4133], ["Cu", "2a", 0.75, 0.25, 0], ["Ga", "2c", 0.25, 0.25, 0.6884], ["O", "2c", 0.25, 0.25, 0.5693], ["O", "4f", 0.75, 0.25, 0.2884], ["S", "2c", 0.25, 0.25, 0.9099]], "relaxed_in": "r²SCAN", "starting_structure": "a calculated one from the Materials Project"}, "values": {"host_band_gap_eV": 2.06, "stable_charges": [-1, -2], "further_charges_may_be_stable": true, "transition_levels": [{"charges": "-1/-2", "above_valence_band_eV": null, "below_conduction_band_eV": null}], "formation_energy_with_fermi_level_at_valence_band_top_eV": {"-1": null, "-2": 3.53}, "formation_energy_with_fermi_level_in_mid_gap_eV": 1.46, "growth_for_these_energies": {"favours_the_defect": "most", "chemical_potentials_from_elements_at_0_K_eV": {"Sr": -3.57}, "in_equilibrium_with": ["the phases into which the crystal would decompose, in its place", "solid SrS from the Materials Project", "solid Sr₂Ga₂O₅ from the Materials Project", "solid SrSO₄ from the Materials Project", "solid Sr₃Ga₄O₉ from the Materials Project"]}, "opposite_growth": {"chemical_potentials_from_elements_at_0_K_eV": {"Sr": -3.55}, "in_equilibrium_with": ["the phases into which the crystal would decompose, in its place", "solid SrS from the Materials Project", "solid Sr₂Ga₂O₅ from the Materials Project", "solid SrSO₄ from the Materials Project", "solid Sr₄Ga₂O₇ (structure by analogy)"], "adds_to_formation_energy_eV": 0.02}}, "ground_state": {"method": "r²SCAN", "program": "our DFT code", "energy_above_hull_meV_per_atom": 15, "magnetic_order": "none"}, "notes_on_the_results": {"notes": ["Charges from +2 to −2 were calculated, in a supercell of 128 atoms whose images lie 10.9 Å apart. There, at one mean-value k-point, away from Γ, VASP relaxed 27 defect structures with PBEsol, and then, with r²SCAN, the best at each charge that the defect held. A relaxation stops, often at its first step in the second functional, once it is predicted to gain under 4 meV more in the first or 8 meV in the second, and that gain is counted. One that runs out of steps may have up to 50 meV left. The size correction (after Kumagai and Oba) uses a static permittivity of 13.2 to 16.0 by axis. Of two sites it is on the one that is lowest at a charge of −2, by 0.25 eV in PBEsol. Its other charges were started only there, and on another site its levels may differ.", "Aligned by the mean electrostatic potential, HSE06's valence-band top lies 0.69 eV below r²SCAN's, and its conduction-band bottom 0.18 eV above r²SCAN's, whose gap is 1.19 eV with the supercell's settings. Unless it is said below, a deep level stays put while those edges move, so its depth changes by that edge's shift.", "The level (−1/−2) isn't settled: at a charge of −1, no state was found that holds its hole, but with a calculated band mass of 1.7 free-electron masses that would be bound too tightly for a hydrogen-like model. It isn't known whether the defect can turn positive.", "At a charge of −2, its 9 nearest O (at first 2.46 to 2.76 Å away) move about 0.15 Å outwards.", "These energies put the crystal 15 meV per atom above its competing phases of other formulas, which is within the functional's error, so it is taken as level with them, which narrows the chemical potentials' range or fixes them.", "These further numbers aren't settled. With a calculated band mass of 1.7 free-electron masses, a hydrogen-like model would bind the hole at a charge of −1 by roughly 0.41 eV, though it doesn't hold for so tight an orbit.", "Whether a charge more positive than −1 is stable isn't known, since that turns on an energy that this method can't give.", "These numbers aren't settled, and are only for information. With the Fermi level at the valence-band top, the formation energy came out at 3.18 eV or less at a charge of 0 and 3.28 eV or less at −1. A bound isn't a run's energy, but that of the next charge with a weakly bound carrier added.", "O₂ is taken as no richer than at 1000 K and 1 bar, and all else is at 0 K. With the Fermi level less than 0.30 eV below the conduction-band bottom its energy is below zero, so it would form until it had pushed the Fermi level back."], "on_the_method": {"known_error": "This sort of defect wasn't checked systematically, but donors' levels deeper than 0.1 eV were 0.4 eV from measured ones on average, and anion vacancies' 0.6 eV; formation energies were 0.5 eV off for Schottky and Frenkel pairs, nearly all in halides, and a like calculation of neutral oxygen vacancies was 0.8 eV off."}}, "run_times": {"this_property": ["Our DFT code, r²SCAN single point (16 atoms, 36 k-points): 10 s on 4 vCPUs (AMD EPYC).", "Our DFT code, HSE06 single point (16 atoms, 98 k-points): 77 s on 16 vCPUs (AMD EPYC).", "Our DFT code, r²SCAN single point with band energies (16 atoms, 98 k-points, bands at 4 k-points): 14 s on 4 vCPUs (AMD EPYC).", "Our DFT code, r²SCAN DFPT Γ-point phonons, permittivity and Born charges with their ground state (16 atoms, 98 k-points, further k-points of its own for the field's response): 64 s on 16 vCPUs (AMD EPYC).", "pydefect, finite-size charge corrections, 20 runs: 2 to 4 s each on 4 vCPUs (AMD EPYC), summing to 46 s.", "Its runs, timed or not, include those on the perfect crystal, and any on an element, but not those behind its hull of competing phases."]}}